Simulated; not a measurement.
{"material": "amorphous Al₅₁Hf₂₆Y₂₃ oxide", "family": "amorphous high-κ oxides", "design": {"base": "Al", "second": "Y", "second_percent": 23, "third": "Hf", "third_percent": 26, "fourth": null, "fourth_percent": 0, "nitrogen": 0}, "nominal_atomic_percent": {"Al": 19.39, "Hf": 9.89, "O": 61.98, "Y": 8.75}, "method": "One cell of this glass, which learned potentials quenched from the melt and DFT then relaxed. One cell's values scatter about the glass's. Springs kept the hot anions from pairing. So fast a quench leaves more disorder than a real glass has, and the composition may really crystallise or unmix. VASP then calculated the cells in r²SCAN+rVV10 at one k-point, without spin. A cell counts as relaxed if no force is over 0.15 eV/Å. A learned potential proposes how the ions follow a strain or a field, and directions in which it slides are pinned. That can leave one cell's modulus a fifth too high. The moduli are Voigt's averages, an upper bound. Neighbours are counted within 1.32 times the cation's usual distance to its three nearest anions, and their means are over the cations. The mean bond length averages each kind of bond's median. The formation energy is from the elements' crystals and molecules, whose runs had their own cutoff and k-meshes, with no correction. The electrons' responses are plain r²SCAN's. The spectrum is of independent electrons on a finer mesh, with the empty bands raised by HSE06's shift. Tauc's line is fitted where α is 30,000 to 200,000 per cm, and no gap is given where it ends well below the cells' lowest transitions. The index is at 633 nm, from ε∞ in a finite field, with that spectrum's dispersion.", "check_against_measurements": {"summary": "Against measurements on dense films and bulk glasses of oxides and oxynitrides, this method's mean error, and its root-mean-square error in a change, were: density 1% low and 5% (45 cases); Young's modulus 18% low and 21% (29 cases); index 1% high and 3% (34 cases); dielectric constant κ 3% low and 37% (76 cases); Tauc gap 13% low and 23% (31 cases, and 1 with no value). Over amorphous materials of all sorts, they were 1% high and 2% for 50 bond lengths, and 1% high and 13% for 53 coordination numbers. No formation energy or thermal conductivity was compared.", "properties": {"density": {"bar": "met", "least_change_taken_as_resolved": "12%"}, "Young's modulus": {"bar": "missed, with an error in a change of 21% (23% among films), against a bar of 11% and 64% for predicting no change", "least_change_taken_as_resolved": "26%"}, "refractive index": {"bar": "missed, with an error in a change of 4.1% among films, against a bar of 3.5% and 19% for predicting no change", "least_change_taken_as_resolved": "7%"}, "dielectric constant κ": {"bar": "missed, with an error in a change of 37% (45% among films), against a bar of 15% and 90% for predicting no change", "least_change_taken_as_resolved": "57%"}, "Tauc gap": {"bar": "missed, with an error in a change of 23%, against a bar of 9% and 39% for predicting no change", "least_change_taken_as_resolved": "26%"}, "mean bond length": {"bar": "missed, with an error in a change of 2.7% among films, against a bar of 2% and 22% for predicting no change", "least_change_taken_as_resolved": "4%"}, "mean coordination number": {"bar": "missed, with an error in a change of 13% (15% among films), against a bar of 10% and 69% for predicting no change", "least_change_taken_as_resolved": "17%"}}}, "atoms_in_the_cell": {"Al": 19, "Hf": 10, "O": 62, "Y": 9}, "density_g_per_cm3": 5.54, "youngs_modulus_gpa": 124.246, "mean_coordination": 5.5, "mean_bond_length_angstrom": 2.043, "formation_energy_ev_per_atom": -3.487, "static_dielectric_constant": 13.7, "refractive_index": 1.864, "tauc_gap_ev": 5.665, "bulk_modulus_gpa": 91.374, "shear_modulus_gpa": 48.786, "electronic_dielectric_constant": 3.397, "hse06_gap_between_levels_at_gamma_ev": 5.18, "failures": [], "structure_from_the_learned_potential": {"cubic_cell_side_angstrom": 10.709, "positions_angstrom": {"Al": [[1.056, 2.965, 5.626], [1.29, 3.845, 8.725], [9.802, 6.082, 9.68], [7.356, 1.492, 4.344], [6.879, 5.135, 8.129], [2.306, 6.702, 9.761], [6.474, 2.227, 7.906], [4.648, 1.242, 5.534], [7.876, 8.1, 8.13], [9.451, 5.87, 1.739], [6.528, 10.037, 9.584], [7.186, 5.819, 0.277], [7.939, 8.477, 0.759], [1.171, 0.667, 3.503], [4.483, 0.917, 9.855], [3.322, 2.951, 3.571], [2.172, 0.957, 7.555], [2.941, 9.351, 9.816], [7.33, 10.251, 6.424]], "Hf": [[8.929, 0.657, 1.21], [2.337, 8.433, 4.841], [10.239, 10.445, 5.989], [8.736, 4.755, 5.19], [8.805, 8.018, 4.094], [9.239, 3.027, 9.523], [0.885, 5.749, 4.131], [3.95, 3.968, 0.646], [5.662, 10.621, 2.238], [0.126, 3.412, 1.506]], "O": [[0.537, 0.345, 7.697], [6.104, 1.112, 9.266], [8.027, 9.009, 9.658], [7.596, 0.965, 2.68], [4.126, 8.693, 5.557], [8.863, 6.913, 0.318], [9.018, 2.726, 0.861], [8.393, 0.667, 5.505], [2.06, 3.909, 4.446], [6.104, 1.105, 6.574], [6.563, 6.866, 8.348], [0.597, 7.123, 9.684], [3.202, 0.603, 6.223], [7.935, 4.841, 9.627], [3.706, 2.557, 10.027], [4.916, 8.907, 2.719], [10.247, 7.072, 2.716], [8.17, 2.481, 8.04], [5.637, 3.822, 7.899], [10.435, 5.052, 0.466], [6.439, 7.438, 0.435], [0.551, 1.377, 5.022], [9.265, 0.904, 9.933], [2.125, 3.412, 1.621], [7.303, 8.799, 5.335], [5.656, 4.938, 0.584], [2.305, 5.283, 8.4], [7.961, 4.982, 6.834], [7.583, 3.232, 4.413], [2.064, 7.127, 3.234], [0.184, 1.244, 2.067], [6.505, 9.435, 7.787], [2.092, 6.413, 5.689], [10.642, 4.251, 5.755], [7.9, 5.132, 1.753], [10.063, 6.608, 5.227], [4.303, 0.607, 0.918], [1.38, 10.046, 10.617], [1.827, 2.798, 7.292], [8.931, 9.556, 7.271], [4.778, 9.578, 9.722], [2.826, 8.004, 8.576], [9.641, 9.48, 0.937], [0.734, 2.737, 10.053], [2.979, 0.389, 9.03], [2.775, 8.084, 0.383], [4.612, 3.227, 2.413], [10.401, 4.605, 8.615], [7.001, 10.288, 0.679], [7.592, 6.151, 4.261], [10.239, 4.537, 3.046], [2.691, 1.394, 3.143], [7.718, 8.423, 2.552], [9.97, 9.617, 4.191], [3.073, 5.657, 0.227], [9.31, 7.099, 8.222], [1.709, 9.713, 3.346], [4.308, 2.942, 5.127], [4.883, 6.028, 3.142], [4.995, 6.255, 6.268], [0.922, 8.826, 6.209], [5.647, 0.761, 4.134]], "Y": [[10.196, 9.78, 9.325], [6.324, 4.476, 2.975], [3.797, 4.624, 6.562], [2.15, 1.266, 0.66], [4.521, 7.16, 1.344], [5.685, 7.509, 4.452], [0.555, 6.772, 7.234], [0.943, 8.498, 1.647], [4.779, 8.032, 7.585]]}}, "structure_relaxed_by_dft": {"cubic_cell_side_angstrom": 10.702, "positions_angstrom": {"Al": [[1.056, 2.967, 5.632], [1.303, 3.843, 8.73], [9.785, 6.073, 9.679], [7.358, 1.494, 4.336], [6.881, 5.136, 8.116], [2.297, 6.708, 9.756], [6.474, 2.231, 7.898], [4.647, 1.241, 5.526], [7.869, 8.095, 8.115], [9.436, 5.853, 1.739], [6.53, 10.033, 9.57], [7.173, 5.829, 0.274], [7.935, 8.481, 0.754], [1.145, 0.648, 3.508], [4.49, 0.907, 9.861], [3.301, 2.946, 3.538], [2.171, 0.958, 7.566], [2.943, 9.353, 9.809], [7.328, 10.247, 6.419]], "Hf": [[8.919, 0.655, 1.193], [2.332, 8.416, 4.83], [10.236, 10.441, 5.997], [8.745, 4.763, 5.173], [8.807, 8.02, 4.082], [9.242, 3.025, 9.518], [0.893, 5.739, 4.116], [3.94, 3.967, 0.647], [5.684, 10.593, 2.248], [0.125, 3.398, 1.509]], "O": [[0.544, 0.329, 7.699], [6.112, 1.118, 9.264], [8.018, 8.997, 9.65], [7.588, 0.986, 2.668], [4.115, 8.687, 5.555], [8.845, 6.907, 0.324], [9.003, 2.723, 0.852], [8.388, 0.663, 5.494], [2.053, 3.907, 4.442], [6.101, 1.102, 6.574], [6.554, 6.862, 8.358], [0.585, 7.13, 9.697], [3.203, 0.613, 6.234], [7.941, 4.848, 9.617], [3.715, 2.548, 10.035], [4.913, 8.885, 2.735], [10.231, 7.062, 2.709], [8.17, 2.495, 8.025], [5.641, 3.826, 7.888], [10.414, 5.038, 0.464], [6.428, 7.448, 0.46], [0.547, 1.379, 5.026], [9.273, 0.902, 9.912], [2.132, 3.423, 1.661], [7.311, 8.784, 5.346], [5.639, 4.951, 0.566], [2.301, 5.289, 8.392], [7.96, 5.005, 6.817], [7.594, 3.233, 4.414], [2.063, 7.119, 3.205], [0.167, 1.244, 2.068], [6.504, 9.433, 7.78], [2.099, 6.411, 5.671], [10.648, 4.267, 5.766], [7.881, 5.126, 1.749], [10.065, 6.605, 5.208], [4.312, 0.575, 0.931], [1.384, 10.035, 10.623], [1.812, 2.788, 7.303], [8.926, 9.557, 7.273], [4.777, 9.586, 9.705], [2.814, 8.007, 8.566], [9.64, 9.47, 0.924], [0.753, 2.75, 10.076], [2.97, 0.396, 9.044], [2.784, 8.082, 0.377], [4.615, 3.206, 2.399], [10.404, 4.601, 8.617], [7.005, 10.291, 0.667], [7.606, 6.164, 4.234], [10.223, 4.529, 3.049], [2.664, 1.382, 3.134], [7.714, 8.484, 2.55], [9.98, 9.62, 4.185], [3.037, 5.65, 0.231], [9.305, 7.097, 8.218], [1.71, 9.699, 3.339], [4.301, 2.938, 5.102], [4.867, 6.0, 3.161], [5.001, 6.261, 6.268], [0.913, 8.816, 6.192], [5.652, 0.75, 4.134]], "Y": [[10.199, 9.746, 9.322], [6.319, 4.451, 2.979], [3.787, 4.637, 6.529], [2.164, 1.25, 0.689], [4.505, 7.146, 1.362], [5.688, 7.498, 4.458], [0.544, 6.743, 7.223], [0.941, 8.48, 1.631], [4.772, 8.04, 7.582]]}}, "run_times": ["melt and quench on the learned potential PET-MAD-S 1.6 (with VASP's single points, to correct its pressure), 6 runs (97 to 100 atoms): 6,262 to 12,706 s each on 4 vCPUs (AMD EPYC).", "r²SCAN+rVV10 relaxation in VASP, 6 runs (97 to 100 atoms): 306 to 577 s each on 16 vCPUs (AMD EPYC, Intel Xeon).", "r²SCAN response to a field in VASP, 4 runs (100 atoms): 783 to 2,459 s each on 16 vCPUs (AMD EPYC, Intel Xeon).", "r²SCAN+rVV10 force constants in VASP, 4 runs (100 atoms): 438 to 659 s each on 16 vCPUs (AMD EPYC, Intel Xeon).", "r²SCAN+rVV10 elastic constants in VASP, 6 runs (97 to 100 atoms): 642 to 1,635 s each on 16 vCPUs (AMD EPYC, Intel Xeon).", "HSE06 levels in VASP, 4 runs (100 atoms): 145 to 380 s each on 16 vCPUs (AMD EPYC, Intel Xeon).", "r²SCAN optical spectrum in VASP, 4 runs (100 atoms): 532 to 862 s each on 16 vCPUs (AMD EPYC, Intel Xeon)."]}